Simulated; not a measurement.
{"formula": "AuBi2As", "space_group": "R3m", "property": "Mössbauer parameters", "of": {"nucleus": "197Au"}, "method": {"name": "r²SCAN+rVV10", "program": "dft", "known_error": "Those of linear gold(I) were 11 to 38% too small, and those of square-planar gold(III) up to 1.9 mm/s off, most of all where the measured one is near zero."}, "notes": ["Spin–orbit coupling is left out, which can move the gradients at and beside Au and Bi. In our tests it moved some heavy elements' by next to nothing, and Bi's in Bi₂Se₃ by over half.", "The line was fitted to shifts from −1.47 to +2.45 mm/s, so one outside that range may be further off."], "values": {"sites": {"Au": {"isomer_shift_mm_per_s": null, "quadrupole_splitting_mm_per_s": -0.72, "Vzz_1e21_V_per_m2": -6.82, "asymmetry": 0, "Vzz_axis": "along c"}}}, "structure": {"cell": {"a": 4, "c": 22.371}, "sites": [["Au", "3a", 0, 0, 0], ["Bi", "3a", 0, 0, 0.2486], ["Bi", "3a", 0, 0, 0.4158], ["As", "3a", 0, 0, 0.8313]], "relaxed_in": "r²SCAN+rVV10", "starting_structure": "a calculated one from the Alexandria database"}, "ground_state": {"method": "r²SCAN+rVV10", "program": "dft", "energy_above_hull_meV_per_atom": 115, "magnetic_order": "none"}, "notes_on_the_results": {"notes": ["The parameters are for atoms at rest. Velocities are for the γ ray of 77.3 keV. The splitting has the sign of eQVzz, for the ground level's tabulated quadrupole moment Q of +547 mb (Stone, IAEA, INDC(NDS)-0833, 2021).", "At Au the isomer shift comes out as +3.98 mm/s.", "By Löwdin's projections in the DFT code, Au's d orbitals hold 9.69 electrons, and dxy + dx²−y² − (dxz + dyz)/2 − dz² is +0.04, with z along the axis of Vzz. These counts move charge from anions to cations, so they compare only between sites with like neighbours, and to about 0.03 electron. A positive imbalance makes Vzz more positive, but uneven p orbitals, which aren't counted, often outweigh it.", "The isomer shift is against a source in Pt, from the density at the nucleus by a straight line that is fitted to the measured shifts of 12 sites. It misses those by nearly a fifth of their range, so the shift isn't given as a value."]}, "run_times": {"this_property": ["r²SCAN+rVV10 single point with electric field gradients (4 atoms, 10,800 k-points): 4.9 min on 4 vCPUs (Intel Xeon).", "r²SCAN+rVV10 single point with electric field gradients on a coarser k-mesh as a check (4 atoms, 4,624 k-points): 75 s on 4 vCPUs (Intel Xeon).", "r²SCAN+rVV10 single point (4 atoms, 2,646 k-points): 79 s on 4 vCPUs (Intel Xeon).", "Together these used 30 vCPU-minutes."]}}